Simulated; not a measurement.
{"formula": "AgZn14Ga", "space_group": "Amm2", "property": "electric field gradients and quadrupole couplings", "method": {"name": "r²SCAN", "program": "dft", "known_error": "In our tests on 74 crystals, 83 quadrupole couplings of various elements lay typically 10% from the measured ones, and within 25% four times in five, though small ones can be far off."}, "notes": ["The gradients are for atoms at rest. Vzz is the tensor's principal value of largest size. A coupling is the size of eQVzz/h, for the isotope's tabulated quadrupole moment Q (Stone, IAEA, INDC(NDS)-0833, 2021). A site's number counts its element's sites in the structure's order."], "caution": "The crystal's structure or ground state is in some doubt; see the notes after the results.", "values": {"sites": {"Ag": {"Vzz_1e21_V_per_m2": 6.99, "asymmetry": 0.14}, "Zn1": {"Vzz_1e21_V_per_m2": 4.5, "asymmetry": 0.0, "isotope": "67Zn", "quadrupole_coupling_size_MHz": 13.3, "highest_NQR_line_MHz": 3.98}, "Zn2": {"Vzz_1e21_V_per_m2": 4.84, "asymmetry": 0.01, "isotope": "67Zn", "quadrupole_coupling_size_MHz": 14.3, "highest_NQR_line_MHz": 4.29}, "Zn3": {"Vzz_1e21_V_per_m2": 5.08, "asymmetry": 0.05, "isotope": "67Zn", "quadrupole_coupling_size_MHz": 15.0, "highest_NQR_line_MHz": 4.5}, "Zn4": {"Vzz_1e21_V_per_m2": 5.23, "asymmetry": 0.09, "isotope": "67Zn", "quadrupole_coupling_size_MHz": 15.4, "highest_NQR_line_MHz": 4.62}, "Zn5": {"Vzz_1e21_V_per_m2": 6.29, "asymmetry": 0.36, "isotope": "67Zn", "quadrupole_coupling_size_MHz": 18.6, "highest_NQR_line_MHz": 5.44}, "Zn6": {"Vzz_1e21_V_per_m2": 4.55, "asymmetry": 0.04, "isotope": "67Zn", "quadrupole_coupling_size_MHz": 13.4, "highest_NQR_line_MHz": 4.03}, "Zn7": {"Vzz_1e21_V_per_m2": 5.11, "asymmetry": 0.04, "isotope": "67Zn", "quadrupole_coupling_size_MHz": 15.1, "highest_NQR_line_MHz": 4.52}, "Ga": {"Vzz_1e21_V_per_m2": 10.2, "asymmetry": 0.2, "Vzz_axis": "along a", "isotope": "69Ga", "quadrupole_coupling_size_MHz": 42.1, "highest_NQR_line_MHz": 21.2}}}, "structure": {"cell": {"a": 10.046, "b": 5.238, "c": 9.082}, "sites": [["Ag", "2a", 0, 0, 0], ["Zn", "2b", 0.5, 0, 0.1632], ["Zn", "2b", 0.5, 0, 0.6639], ["Zn", "4c", 0.2518, 0, 0.83], ["Zn", "4c", 0.2605, 0, 0.3302], ["Zn", "4d", 0, 0.2509, 0.2496], ["Zn", "4e", 0.5, 0.2488, 0.9135], ["Zn", "8f", 0.2575, 0.2499, 0.5805], ["Ga", "2a", 0, 0, 0.499]], "relaxed_in": "r²SCAN", "starting_structure": "a calculated one from the Alexandria database"}, "ground_state": {"method": "r²SCAN", "program": "dft", "energy_above_hull_meV_per_atom": 33, "magnetic_order": "none"}, "notes_on_the_results": {"notes": ["By Löwdin's projections, Ga's p orbital along the axis of Vzz holds 1.06 electrons, and the two across it 1.14 each on average. These counts move charge from anions to cations, so they compare only between sites with like neighbours, and to about 0.03 electron. In our tests an imbalance of under 0.2 electron followed the gradient poorly.", "At Ag, Zn1, Zn2, Zn3, Zn4, Zn5, Zn6 and Zn7, a coarser mesh of k-points may change the gradient by up to a quarter, or by 0.04 × 10²¹ V/m² where it is small.", "The remaining notes are on the crystal's structure and ground state.", "The crystal's relaxation moved far from the starting structure."]}, "run_times": {"this_property": ["r²SCAN single point with electric field gradients, 2 runs (16 atoms): 25 s (768 k-points) and 32 s (384 k-points) on 16 vCPUs (AMD EPYC).", "r²SCAN single point (16 atoms, 960 k-points): 61 s on 16 vCPUs (AMD EPYC).", "Together these used 31 vCPU-minutes."]}}